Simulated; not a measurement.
{"series": "Capture at the levels of C_O–Li_i in monoclinic HfO₂", "what_changes": "the charge", "about": "These values are gathered from the members' own records, and the series may have further members that aren't given here. A pair of members is compared in the methods that have both. The methods disagree on it if two put it in opposite orders, each by more than any stated margin, and it's otherwise too close to tell if one is within that margin. Signs are counted likewise. A percentage is null where the mean size is within the margin. Agreement between methods doesn't show that they're right.", "quantities": [{"quantity": "the level above the valence band, in eV", "methods_and_checks": ["DFT, in supercells of 120 to 224 sites, with the screened hybrid HSE06, r²SCAN with 1/ε∞ of exact exchange (DD-r²SCAN), the middle-range hybrid HISS and plain r²SCAN. Each has its own band edges and its own curves, along the line between the two charges' minima. A small v is a vacancy. HSE06's levels passed their lab check, missing 55 measured ones, mostly in Si, Ge and GaN, by 0.13 eV on average (10% of the gap), while HISS's and r²SCAN's failed it. HSE06's differences within a host missed by 0.14 eV, nearly their own mean size, its only three in oxides were about 0.4 eV too shallow, and no gate oxide or silicon nitride was checked."], "members": [{"member": "(+2/+1)", "note": "It lies on site 1 of O's 2 kinds (4 Hf at a mean 2.20 Å in the crystal). +2 is never the stable charge. Its own record has further notes.", "HSE06": 2.53, "DD-r²SCAN": 3.04, "HISS": 3.14, "r²SCAN": 1.81}, {"member": "(0/-1)", "note": "It lies on site 1 of O's 2 kinds (4 Hf at a mean 2.20 Å in the crystal).", "HSE06": 2.84, "DD-r²SCAN": 3.39, "HISS": 3.54, "r²SCAN": 2.14}], "agreement": {"margin": 0.03, "all methods": {"on_each_member's_sign": {"disagree": 0}, "on_each_pair's_order": {"disagree": 0}}, "DD-r²SCAN against HSE06": {"on_each_member's_sign": {"disagree": 0}, "on_each_pair's_order": {"disagree": 0}, "mean_difference": 0.53, "mean_absolute_difference_as_percent_of_the_mean_size": 19.7, "mean_absolute_difference_in_changes_between_members_as_percent_of_their_mean_size": 12.9}, "HISS against HSE06": {"on_each_member's_sign": {"disagree": 0}, "on_each_pair's_order": {"disagree": 0}, "mean_difference": 0.655, "mean_absolute_difference_as_percent_of_the_mean_size": 24.4, "mean_absolute_difference_in_changes_between_members_as_percent_of_their_mean_size": 29.0}, "r²SCAN against HSE06": {"on_each_member's_sign": {"disagree": 0}, "on_each_pair's_order": {"disagree": 0}, "mean_difference": -0.71, "mean_absolute_difference_as_percent_of_the_mean_size": 26.4, "mean_absolute_difference_in_changes_between_members_as_percent_of_their_mean_size": 6.5}}}, {"quantity": "the mean of the two charges' relaxation energies, in eV", "methods_and_checks": ["DFT, in supercells of 120 to 224 sites, with the screened hybrid HSE06, r²SCAN with 1/ε∞ of exact exchange (DD-r²SCAN), the middle-range hybrid HISS and plain r²SCAN. Each has its own band edges and its own curves, along the line between the two charges' minima. A small v is a vacancy. These missed their lab check: 20 in HSE06, mostly in GaN, were too large by 0.17 eV on average (53% of their mean), as an offset and not a factor, though changes within a host were good to 28%."], "members": [{"member": "(+2/+1)", "note": "It lies on site 1 of O's 2 kinds (4 Hf at a mean 2.20 Å in the crystal). +2 is never the stable charge. Its own record has further notes.", "HSE06": 1.17, "DD-r²SCAN": 1.21, "HISS": 1.25}, {"member": "(0/-1)", "note": "It lies on site 1 of O's 2 kinds (4 Hf at a mean 2.20 Å in the crystal).", "HSE06": 0.95, "DD-r²SCAN": 0.98, "r²SCAN": 0.89}]}, {"quantity": "the classical barrier to capturing an electron, in eV, where the level is in the gap and the curves give one under 2.5", "methods_and_checks": ["DFT, in supercells of 120 to 224 sites, with the screened hybrid HSE06, r²SCAN with 1/ε∞ of exact exchange (DD-r²SCAN), the middle-range hybrid HISS and plain r²SCAN. Each has its own band edges and its own curves, along the line between the two charges' minima. A small v is a vacancy. These missed their lab check: half of 16 in HSE06 were 0.12 to 2.3 eV where the measured activation energy is under 0.09, so a high one doesn't show that the real capture is slow."], "members": [{"member": "(+2/+1)", "note": "It lies on site 1 of O's 2 kinds (4 Hf at a mean 2.20 Å in the crystal). +2 is never the stable charge. Its own record has further notes."}, {"member": "(0/-1)", "note": "It lies on site 1 of O's 2 kinds (4 Hf at a mean 2.20 Å in the crystal)."}]}, {"quantity": "the classical barrier to capturing a hole, in eV, where the level is in the gap and the curves give one under 2.5", "methods_and_checks": ["DFT, in supercells of 120 to 224 sites, with the screened hybrid HSE06, r²SCAN with 1/ε∞ of exact exchange (DD-r²SCAN), the middle-range hybrid HISS and plain r²SCAN. Each has its own band edges and its own curves, along the line between the two charges' minima. A small v is a vacancy. These missed their lab check: half of 16 in HSE06 were 0.12 to 2.3 eV where the measured activation energy is under 0.09, so a high one doesn't show that the real capture is slow."], "members": [{"member": "(+2/+1)", "note": "It lies on site 1 of O's 2 kinds (4 Hf at a mean 2.20 Å in the crystal). +2 is never the stable charge. Its own record has further notes."}, {"member": "(0/-1)", "note": "It lies on site 1 of O's 2 kinds (4 Hf at a mean 2.20 Å in the crystal)."}]}]}